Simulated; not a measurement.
{"step": "cyclo[CCHCHCHCH]* → cyclo[CCCHCHCH]* + H*", "face": "NiAl(110)", "about": "Part of a network of reactions for the thermal atomic layer deposition of NiAl on itself. The slab was cut from the crystal at rev-vdW-DF2's lattice (a = 2.881 Å), and is 6.2 Å thick, with its lowest 50% of atoms held and Al and Ni outermost. In rev-vdW-DF2 it had the lowest surface energy of 8 endings of 5 low-index faces that aren't polar, each in its smallest cell, at chemical potentials midway between those of the film's equilibria with its two neighbouring solids. In rev-vdW-DF2's tests of this slab with Cl, CO and an adatom, a finer k-mesh than the energies' moved an energy of adsorption by up to 0.02 eV (1.2%), a wider cell (where the site was the same) by 0.01 eV (1.1%), and more held layers by 0.04 eV (2.9%), where the percentages are of those energies' mean size.", "method": "Plane-wave PAW DFT in our DFT code. rev-vdW-DF2 made the structures and vibrations, from starts that learned potentials proposed, and r²SCAN+rVV10, optB88-vdW and RPBE are single points on those structures. optB88-vdW is close kin to rev-vdW-DF2, so their agreement shows little, and RPBE has no dispersion, so it binds large fragments too weakly. A star marks what is adsorbed. Each fragment is alone in its cell on a clean face, where a film that grows is crowded and rough. Energies are electronic, with no zero-point energy unless they say so. The slab is Al32Ni32, with its lowest 32 atoms held, in a cell of 0.94 nm² by 25 Å, with a dipole correction. Its k-mesh is 2×2 shifted for structures and 3×3 for energies, which are extrapolated from a Gaussian smearing of 0.2 eV. Each energy had a search for lower electronic states. rev-vdW-DF2's also tested for a magnet, and the other methods have spin only where it found one. Wavenumbers are with the slab held still, so by the reduced mass the stretch of a bond to one of its atoms is too low, by up to about half where that atom is much the lighter. Reactants and products are each at their lowest found, and apart, from runs that aren't among those timed here. Atoms count as bonded within 1.22 times the sum of their covalent radii plus 0.1 Å, and hollows of different stacking aren't told apart.", "search": "The learned potential PET-MAD began 18 scans and 40 guesses with the bonds half made, and refined the lowest, which it also tried at 24 other places. Another learned potential climbed from 32 copies of the lowest tops. DFT tried 3 of the lowest paths, and a lower one may exist. Moves between sites and conformers are taken to be faster than the step. One calculator jumped between all these structures, which is the likely cause of any warning on its trajectory's energy.", "known_errors": ["Against 15 barriers of small molecules on Ru, Rh, Ir and NiAl, derived from measurements (three are those of functionals that match molecular beams, one of them RPBE), the mean absolute error was 0.41 eV (46% of the mean size) in rev-vdW-DF2, 0.50 (55%) in r²SCAN+rVV10, 0.35 (39%) in optB88-vdW and 0.16 (18%) in RPBE. On average rev-vdW-DF2 put the 7 from the gas 0.56 eV (77%) too low, the 5 splittings on the surface 0.29 eV (31%) too low and the 3 recombinations 0.28 eV (22%) too high. In rev-vdW-DF2, 29 differences between them of over 0.2 eV (0.87 on average) were 58% off, and 86% had the right sign. So rev-vdW-DF2 missed our pass mark (0.2 eV and 25%, with differences under 50% off and 85% right in sign). RPBE met it. Trends between faces are barely tested. No measured case had a halogen, a precursor or a large ligand, or was on Mo or a silicide.", "A random 162 steps were searched again on PET-MAD alone, about three times as hard and from another seed. In rev-vdW-DF2 its top was over 0.1 eV lower (about 14% of a typical barrier) in 24, and that much higher in 11. Only 10 of the lower ones were converged saddles that lead to the products, and those were at most 0.5 eV lower.", "As a test of the program alone, VASP made r²SCAN+rVV10 single points on the same structures for 1099 steps of smaller fragments without spin. Its barriers differed from our DFT code's by a mean 0.004 eV (0.6% of their mean size), and by at most 0.03."], "outcome": "The top is a saddle that was converged on DFT's forces, with a negative curvature along its mode. DFT relaxations from its two sides gave the structures before and after it. Those could stop at 0.05 eV/Å, so either may be a shelf and no true minimum.", "top_above_the_reactants_eV": {"rev-vdW-DF2": 0.7, "r²SCAN+rVV10": 0.71, "optB88-vdW": 0.69, "RPBE": 0.66, "range": "0.05 eV, 7% of their mean size (0.02 eV without RPBE)"}, "reaction_energy_eV": {"rev-vdW-DF2": 0.14, "r²SCAN+rVV10": 0.0, "optB88-vdW": 0.15, "RPBE": 0.01, "range": "0.15 eV, of values near zero (0.15 eV without RPBE)", "signs": "too near zero to tell"}, "rates": {"about": "By transition-state theory, at kT/h over the highest in free energy of the top and the two sides, with no tunnelling, diffusion or count of equivalent paths. Where two fragments meet, a constant is per site, and is to be multiplied by both coverages. The adsorbate's atoms vibrate harmonically on a rigid slab, with imaginary modes and those under 50 cm⁻¹ raised to that, which understates the entropy of what is loosely bound.", "°C": [200, 300, 400], "forward": {"rev-vdW-DF2_zero_point_change_to_the_top_eV": -0.13, "rev-vdW-DF2_prefactor_over_the_top_at_300_°C_per_s": "9.4e+12", "log10_rate_constant_per_s": {"rev-vdW-DF2": [6.8, 8.0, 8.8], "r²SCAN+rVV10": [6.7, 7.9, 8.7], "optB88-vdW": [6.9, 8.0, 8.8], "RPBE": [7.3, 8.3, 9.1], "range": [0.6, 0.4, 0.4], "range_without_RPBE": [0.2, 0.1, 0.1]}}, "backward": {"rev-vdW-DF2_zero_point_change_to_the_top_eV": 0.0, "rev-vdW-DF2_prefactor_over_the_top_at_300_°C_per_s": "7.9e+12", "log10_rate_constant_per_s": {"rev-vdW-DF2": [6.8, 7.9, 8.7], "r²SCAN+rVV10": [5.3, 6.6, 7.6], "optB88-vdW": [7.1, 8.1, 8.9], "RPBE": [6.0, 7.2, 8.1], "range": [1.8, 1.5, 1.3], "range_without_RPBE": [1.8, 1.5, 1.3]}}}, "in_rev-vdW-DF2": {"apart": {"cyclo[CCHCHCHCH]*": "C to 1 Al; C to 1 Ni (×2)", "cyclo[CCCHCHCH]*": "C to 2 Al and 1 Ni (×2)", "H*": "H to 1 Al and 2 Ni"}, "along_the_path": {"before": {"eV_against_the_top_on_the_structures_mesh": -0.75, "parting_C2–H3_Å": 1.09, "bonded": "C to 1 Al; C to 1 Ni (×2)"}, "top": {"eV_against_the_top_on_the_structures_mesh": 0.0, "parting_C2–H3_Å": 1.69, "bonded": "C to 1 Al and 1 Ni (×2); H to 1 Ni"}, "after": {"eV_against_the_top_on_the_structures_mesh": -0.51, "parting_C2–H3_Å": 2.85, "bonded": "C to 1 Al and 1 Ni (×2); H to 1 Al and 2 Ni"}}, "at_the_top": {"bonds_to_the_slab_Å": {"C1–Al(s)": [2.01], "C1–Ni(s)": [2.03], "C2–Ni(s)": [1.99], "C2–Al(s)": [2.1], "H3–Ni(s)": [1.48]}, "own_bonds_Å": {"C1–C2": 1.48, "C2–C4": 1.43, "C4–H5": 1.09, "C4–C6": 1.4, "C6–H7": 1.09, "C1–C8": 1.43, "C6–C8": 1.41, "C8–H9": 1.09}, "bader_charge_e": -1.49, "bader_charges_e": {"C1": -0.75, "C2": -0.65, "H3": -0.04, "C4": -0.06, "H5": 0.04, "C6": -0.04, "H7": 0.04, "C8": -0.04, "H9": 0.03}, "work_function_eV": {"clean": 4.89, "with_it": 4.59}, "d_band_centre_of_the_bonded_atoms_when_clean_eV": -1.53, "largest_move_of_a_slab_atom_Å": 0.43, "wavenumbers_cm-1": "724i 73 138 185 224 275 333 405 573 625 738 809 819 841 891 1003 1048 1094 1106 1196 1274 1384 1412 1906 3090 3096 3122", "structure_Å": "C1 0.00 0.00 1.40; C2 -1.46 -0.21 1.42; H3 -1.82 -1.86 1.40; C4 -1.92 0.15 2.73; H5 -2.95 0.09 3.08; C6 -0.82 0.60 3.48; H7 -0.86 0.98 4.50; C8 0.34 0.49 2.69; H9 1.35 0.76 3.01; Al(s) 0.92 -1.22 0.09; Ni(s) 0.24 1.34 -0.11; Al(s) -2.43 1.08 0.07; Ni(s) -1.94 -1.48 -0.03"}}, "run_times": ["a search for a fragment's poses with the learned potential PET-MAD (73 atoms): 171 s on 16 vCPUs (AMD EPYC).", "a search for a step's saddles with the learned potential PET-MAD (73 atoms): 543 s on 16 vCPUs (AMD EPYC).", "rev-vdW-DF2 search for a saddle and its ends in our DFT code, with the learned potential PET-MAD choosing the steps, 2 runs (73 atoms): 284 to 385 s each on 16 vCPUs (AMD EPYC).", "rev-vdW-DF2 relaxation of a slab in our DFT code (64 atoms): 23 s on 16 vCPUs (AMD EPYC).", "rev-vdW-DF2 single point on a slab in our DFT code, with a search for lower electronic states, 3 runs (64 to 73 atoms): 12 to 166 s each on 16 vCPUs (AMD EPYC).", "r²SCAN+rVV10 single point on a slab in our DFT code, with a search for lower electronic states, 2 runs (64 to 73 atoms): 68 to 73 s each on 16 vCPUs (AMD EPYC).", "optB88-vdW single point on a slab in our DFT code, with a search for lower electronic states, 2 runs (64 to 73 atoms): 25 to 30 s each on 16 vCPUs (AMD EPYC).", "RPBE single point on a slab in our DFT code, with a search for lower electronic states, 2 runs (64 to 73 atoms): 17 to 22 s each on 16 vCPUs (AMD EPYC).", "searches for saddles and their ends with a learned potential, and not DFT (73 atoms): 37 s on one shared H100.", "rev-vdW-DF2 force constants of an adsorbate by finite differences in our DFT code, 2 runs (73 atoms): 197 to 241 s each on 16 vCPUs (AMD EPYC)."]}